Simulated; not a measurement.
{"formula": "MgIr2Ga2", "space_group": "P4/mbm", "property": "Bader charges", "method": {"name": "r²SCAN, with Bader's analysis of the density", "program": "our DFT code", "known_error": "In our tests on over 100 crystals, our DFT code's and VASP's mean charges of an element differed by 0.01 e in the median, and by about 0.3 e at most, in perchlorates, where our DFT code's match a calculation with all the electrons."}, "notes": ["A Bader charge is not an oxidation state: in a salt it's usually smaller, and in an alloy it also counts how the atoms share the space.", "Our own script averages the atoms' charges, and gives any maximum of the density on a bond between two like atoms of a non-metal or metalloid to those atoms.", "Electrons between the atoms, as in an electride, count as an atom's unless the density has a maximum there.", "The values leave out spin–orbit coupling."], "structure": {"cell": {"a": 7.205, "c": 2.943}, "sites": [["Mg", "2a", 0, 0, 0], ["Ir", "4g", 0.1483, 0.6483, 0], ["Ga", "4h", 0.3505, 0.8505, 0.5]], "relaxed_in": "r²SCAN", "starting_structure": "a calculated one from the Alexandria database"}, "values": {"mean_charges_e": {"Mg": 1.58, "Ir": -1.38, "Ga": 0.59}, "mean_basin_volumes_Å3": {"Mg": 6.3, "Ir": 22.7, "Ga": 12.3}}, "ground_state": {"method": "r²SCAN", "program": "our DFT code", "energy_above_hull_meV_per_atom": 33, "magnetic_order": "none"}, "notes_on_the_results": {"notes": ["The remaining notes are on the crystal's structure and ground state.", "Another structure of this formula, one from OQMD in space group P4/mbm too but with its atoms arranged differently, lies 17 meV per atom below the crystal."]}, "run_times": {"this_property": ["Our DFT code, r²SCAN single point with Bader charges (10 atoms, 550 k-points): 28 s on 4 vCPUs (AMD EPYC)."]}}